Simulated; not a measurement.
{"formula": "Ba5Bi2O10", "space_group": "Cc", "property": "electronic permittivity and Born charges", "method": {"name": "HSE06 perturbation theory, with the ions held, on the structure from r²SCAN", "program": "dft", "known_error": "In our tests of HSE06 on 19 crystals without moments, the electronic permittivity was typically 2% from the measured one, and at worst 35% too low."}, "notes": ["The indices and the reflectance, at normal incidence, hold well below the gap and above the vibrations, and the polarisability is by Clausius and Mossotti's relation. A single permittivity is a mean over directions, and the single index and the reflectance follow from the mean electronic permittivity. The principal indices are listed lowest first, and the birefringence is their spread.", "Tensors have x along a and y in the plane of a and b, and a Born tensor is that of the atom at its site's listed position, with a row for each direction of the field. An element's sites are numbered in the structure's order.", "The structure's stability wasn't tested in HSE06.", "The values leave out spin–orbit coupling.", "The remaining notes are on the crystal's structure and ground state.", "The gap in r²SCAN is typically 20 to 30% too narrow, by our tests."], "caution": "Some of these results are doubtful; see the notes after them.", "structure": {"cell": {"a": 6.254, "b": 10.869, "c": 18.474, "beta": 88.55}, "sites": [["Ba", "4a", 0, 0.0088, 0], ["Ba", "4a", 0.0223, 0.0145, 0.7442], ["Ba", "4a", 0.0226, 0.3175, 0.8951], ["Ba", "4a", 0.0475, 0.3409, 0.3507], ["Ba", "4a", 0.505, 0.1685, 0.6235], ["Bi", "4a", 0.0241, 0.3473, 0.7042], ["Bi", "4a", 0.4951, 0.1716, 0.0416], ["O", "4a", 0.0899, 0.4811, 0.2439], ["O", "4a", 0.182, 0.2136, 0.4779], ["O", "4a", 0.2532, 0.3829, 0.6112], ["O", "4a", 0.2119, 0.2353, 0.0032], ["O", "4a", 0.2562, 0.2541, 0.7586], ["O", "4a", 0.2699, 0.1843, 0.2745], ["O", "4a", 0.3157, 0.067, 0.1256], ["O", "4a", 0.4463, 0.4184, 0.3729], ["O", "4a", 0.5182, 0.0174, 0.9781], ["O", "4a", 0.4655, 0.3077, 0.132]], "relaxed_in": "r²SCAN", "starting_structure": "a guess, made by putting other elements into another crystal's structure, and relaxing or resizing it with learned potentials"}, "values": {"electronic_permittivity": 3.84, "refractive_index": 1.96, "principal_refractive_indices": [1.924, 1.938, 2.019], "birefringence": 0.095, "reflectance_below_the_gap": 0.105, "electronic_polarisability_Å3_per_formula_unit": 36.5, "electronic_permittivity_tensor": [[3.71, 0, 0.04], [0, 3.76, 0], [0.04, 0, 4.07]], "born_charges_e": [{"site": "Ba1", "mean": 2.68, "tensor": [[2.53, -0.06, 0.12], [-0.19, 2.77, -0.23], [0.15, -0.24, 2.74]]}, {"site": "Ba2", "mean": 2.69, "tensor": [[2.7, -0.25, -0.18], [-0.1, 2.63, 0.22], [-0.17, 0.24, 2.75]]}, {"site": "Ba3", "mean": 2.91, "tensor": [[2.38, 0.09, 0.21], [0.21, 2.89, 0.04], [0.12, 0.28, 3.45]]}, {"site": "Ba4", "mean": 2.9, "tensor": [[2.82, 0.01, 0.15], [0.15, 2.38, -0.07], [0.21, 0.15, 3.48]]}, {"site": "Ba5", "mean": 2.65, "tensor": [[2.78, -0.07, -0.23], [0.04, 2.93, -0.29], [-0.06, -0.19, 2.25]]}, {"site": "Bi1", "mean": 4.14, "tensor": [[3.69, 0.04, 0.04], [0.07, 3.86, 0], [-0.05, 0.11, 4.88]]}, {"site": "Bi2", "mean": 4.14, "tensor": [[3.86, 0, 0.06], [-0.02, 3.67, -0.07], [0.01, -0.09, 4.89]]}, {"site": "O1", "mean": -2.24, "tensor": [[-1.86, 0.18, -0.19], [0.2, -2.67, 0.51], [-0.16, 0.5, -2.19]]}, {"site": "O2", "mean": -2.23, "tensor": [[-2.1, 0.29, 0.56], [0.29, -2.28, -0.25], [0.43, -0.18, -2.31]]}, {"site": "O3", "mean": -2.07, "tensor": [[-2.15, -0.07, 0.08], [-0.05, -1.62, 0.09], [0.1, 0.08, -2.44]]}, {"site": "O4", "mean": -2.23, "tensor": [[-2.59, 0.32, -0.48], [0.37, -1.88, 0.13], [-0.42, 0.13, -2.2]]}, {"site": "O5", "mean": -2.12, "tensor": [[-2.21, 0.35, -0.33], [0.36, -1.94, 0.26], [-0.25, 0.18, -2.2]]}, {"site": "O6", "mean": -2.25, "tensor": [[-2.41, 0.08, 0.46], [0.08, -1.88, -0.45], [0.37, -0.37, -2.47]]}, {"site": "O7", "mean": -2.08, "tensor": [[-1.82, -0.26, -0.06], [-0.22, -1.96, 0.13], [-0.02, 0.13, -2.47]]}, {"site": "O8", "mean": -2.66, "tensor": [[-2.22, -0.11, -0.1], [-0.09, -2.38, 0.03], [-0.19, 0.1, -3.38]]}, {"site": "O9", "mean": -2.15, "tensor": [[-1.69, 0.03, 0.07], [0.02, -2.42, -0.49], [0.05, -0.38, -2.34]]}, {"site": "O10", "mean": -2.07, "tensor": [[-1.68, 0.17, -0.18], [0.17, -2.1, -0.13], [-0.12, -0.09, -2.44]]}]}, "ground_state": {"method": "r²SCAN", "program": "dft", "energy_above_hull_meV_per_atom": 5, "magnetic_order": "none"}, "notes_on_the_results": {"notes": ["Those differ slightly, which adds to the error of any difference between the runs, and can by itself fail a check.", "The field's k-mesh was a little too coarse. So HSE06's response is corrected by two thirds of the change that r²SCAN shows from that mesh to a converged one, since HSE06's electronic permittivity changed by about that share in our tests. Uncorrected, the mean electronic permittivity is 3.81.", "The remaining notes are on the crystal's structure and ground state.", "The crystal's relaxation moved far from the starting structure."]}, "run_times": {"this_property": ["HSE06 single point (34 atoms, 9 k-points): 97 s on 16 vCPUs (Intel Xeon).", "HSE06 DFPT permittivity and Born charges with their ground state (34 atoms, 9 k-points): 25 min on 32 vCPUs (AMD EPYC).", "r²SCAN DFPT permittivity and Born charges with their ground state (34 atoms, 9 k-points): 3.5 min on 16 vCPUs (Intel Xeon).", "r²SCAN DFPT permittivity and Born charges with their ground state (34 atoms, 30 k-points, further k-points of its own for the field's response): 73 s on 16 vCPUs (AMD EPYC).", "Together these used 15 vCPU-hours."]}}